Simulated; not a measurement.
{"formula": "Na3PuO4(O2)", "space_group": "P2_1/c", "property": "band gap", "method": {"name": "HSE06, without phonons or spin–orbit coupling", "program": "dft", "known_error": "We have no test on such magnets, and in our tests on four magnetic dioxides of actinides HSE06 missed the measured gap by 0.3 eV on average."}, "notes": ["Whether the gap is direct is judged in the zone of the magnetic cell, which is twice as large as the crystal's primitive cell and folds its bands.", "Spin–orbit coupling, which is left out, splits a partly filled f shell, and may change this gap markedly.", "The remaining notes are on the crystal's structure and ground state.", "A partly filled 5f shell has several states in r²SCAN, and a calculation can end in one that is up to 0.1 eV per atom above the lowest, with another gap and another ranking of the magnetic orders.", "r²SCAN puts the filled 5f levels of plutonium too high and the empty ones too low, so the real gap may be much wider than r²SCAN's, as it was by 1.5 to 2 eV in our tests of three dioxides.", "r²SCAN can choose the wrong magnetic order, or give one to a crystal that really has none."], "caution": "The crystal's structure or ground state is in some doubt; see the notes after the results.", "structure": {"cell": {"a": 5.305, "b": 6.056, "c": 9.929, "beta": 122.09}, "sites": [["Na", "2a", 0, 0, 0], ["Na", "4e", 0.2468, 0.051, 0.7669], ["Pu", "2d", 0.5, 0, 0.5], ["O", "4e", 0.102, 0.5924, 0.0196], ["O", "4e", 0.2367, 0.0478, 0.2765], ["O", "4e", 0.4555, 0.2032, 0.0326]], "relaxed_in": "r²SCAN", "starting_structure": "a calculated one from the Alexandria database"}, "values": {"band_gap_eV": 2.52, "gap_type": "indirect, but nearly direct", "least_direct_gap_eV": 2.55, "band_gap_with_spin_orbit_eV": null}, "ground_state": {"method": "r²SCAN", "program": "dft", "energy_above_hull_meV_per_atom": 62, "band_gap_eV": 1.36, "band_gap_with_spin_orbit_eV": 1.15, "magnetic_order": "antiferromagnetic"}, "notes_on_the_results": {"notes": ["HSE06 with spin–orbit coupling isn't set up here for magnets. The change that the coupling makes in r²SCAN would leave a gap of 2.31 eV, but what it does to this partly filled shell there needn't hold in HSE06.", "The remaining notes are on the crystal's structure and ground state.", "The ground state's moments on plutonium are the spins alone, without the orbital moments that spin–orbit coupling brings. The real moments on plutonium, and their order, may be quite different, or they may vanish.", "The ground state's band edges weren't searched for again with spin–orbit coupling, so its gap with that may be too wide."]}, "run_times": {"this_property": ["HSE06 single point with band energies, 2 runs (40 atoms, 16 k-points, bands at 4 k-points, spin-polarised): 14 min each on 32 vCPUs (Intel Xeon).", "PBEsol+U single point, 2 runs (40 atoms, 8 k-points, spin-polarised): 90 s to 2.0 min each on 4 vCPUs (Intel Xeon).", "PBEsol+U search for the lowest filling of the orbitals (40 atoms, 8 k-points, spin-polarised, light settings): 97 s on 4 vCPUs (Intel Xeon).", "Together these used 15 vCPU-hours."]}}